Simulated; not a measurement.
{"formula": "GaS", "space_group": "P6_3/mmc", "property": "point defect", "of": {"defect": "N on S's site"}, "method": {"name": "HSE06 supercell at one k-point, with the atoms held where r²SCAN+rVV10 left them after a search in PBEsol, and corrected for its size", "program": "VASP 6.6.1, with our DFT code for the band gap and the permittivities, and pydefect 0.10.1 for the correction", "known_error": "Only two deep acceptors' levels were checked, which were 0.06 and 0.13 eV deeper than measured."}, "notes": ["Charges from +1 to −1 were calculated, in a supercell of 56 atoms whose images lie 9.5 Å apart. There, at one mean-value k-point, away from Γ, VASP relaxed seven defect structures with PBEsol, and then, with r²SCAN+rVV10, the best at each charge that the defect held. A relaxation stops, often at its first step in the second functional, once it is predicted to gain under 4 meV more in the first or 8 meV in the second, and that gain is counted. One that runs out of steps may have up to 50 meV left. The size correction (after Kumagai and Oba) uses a static permittivity of 5.3 to 9.4 by axis.", "Only the nearest neighbours are listed, so longer bonds may be left out.", "The remaining notes are on the crystal's structure and ground state.", "The gap in r²SCAN+rVV10 is typically 20 to 30% too narrow, by our tests."], "values": {"host_band_gap_eV": 2.33, "stable_charges": [0, -1], "transition_levels": [{"charges": "0/-1", "above_valence_band_eV": 0.62, "below_conduction_band_eV": 1.71}]}, "structure": {"cell": {"a": 3.579, "c": 15.566}, "sites": [["Ga", "4f", "1/3", "2/3", 0.1717], ["S", "4f", "1/3", "2/3", 0.6029]], "relaxed_in": "r²SCAN+rVV10", "starting_structure": "a measured one from the Crystallography Open Database"}, "ground_state": {"method": "r²SCAN+rVV10", "program": "our DFT code", "energy_above_hull_meV_per_atom": 0, "magnetic_order": "none"}, "notes_on_the_results": {"notes": ["VASP then ran HSE06 on three of the defect's structures and on the perfect cell, with the atoms held. Those are the states that were stable in r²SCAN or might become so, and the hybrid hasn't tested any other charge. The valence-band top is the perfect cell's highest level, moved by r²SCAN's step from its k-point to the true top, and the gap of 2.3 eV is HSE06's by our DFT code.", "As the Fermi level rises through the gap, the defect's charge goes from 0 to −1. (0/−1) lies 0.62 eV above the valence-band top and 1.71 eV below the conduction-band bottom. No positive state was found to be stable in the gap (though the crossing (+1/0) lies only 0.50 eV inside the valence band).", "Counting from the valence-band top, the study from r²SCAN+rVV10's energies, in the same gap, has (0/−1) at 0.62 eV.", "At a charge of −1, it has 3 Ga at 1.92 Å, where S had 3 Ga at 2.33 Å, and lies 0.4 Å off the site. At a charge of 0, with one unpaired electron and 58% of the atoms' spin on one N, it has 3 Ga at 1.93 Å, where S had 3 Ga at 2.33 Å, and lies 0.6 Å off the site."]}, "run_times": {"this_property": ["Our DFT code, r²SCAN single point, 2 runs (8 atoms): 5 s (98 k-points) and 7 s (363 k-points) on 4 vCPUs (AMD EPYC).", "Our DFT code, r²SCAN single point with band energies, 3 runs (8 atoms): from 6 s (98 k-points, bands at 8 k-points) to 8 s (98 k-points, bands at 53 k-points) on 4 vCPUs (AMD EPYC), summing to 21 s.", "Our DFT code, HSE06 single point with band energies (8 atoms, 98 k-points, bands at 2 k-points): 27 s on 16 vCPUs (AMD EPYC).", "Our DFT code, r²SCAN DFPT Γ-point phonons, permittivity and Born charges with their ground state (8 atoms, 128 k-points, further k-points of its own for the field's response): 23 s on 16 vCPUs (AMD EPYC).", "pydefect, finite-size charge corrections, 9 runs: 2 to 3 s each on 4 vCPUs (AMD EPYC), summing to 21 s.", "Its runs, timed or not, include those on the perfect crystal, and the semilocal search for the defect's structures."]}}